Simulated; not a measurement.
{"series": "P in place of Fe at the dislocations of Fe", "what_changes": "the dislocation", "about": "These values are gathered from the members' own records, and the series may have further members that aren't given here. A pair of members is compared in the methods that have both. The methods disagree on it if two put it in opposite orders, each by more than any stated margin, and it's otherwise too close to tell if one is within that margin. Signs are counted likewise. A percentage is null where the mean size is within the margin. Agreement between methods doesn't show that they're right.", "quantities": [{"quantity": "the binding energy at the best place found, in eV (positive for attraction)", "methods_and_checks": ["Plane-wave PAW DFT, on periodic arrays of dislocations 1 to 4 nm apart. PBEsol relaxed the structures, or RPBE those of Fe, Co and Ni, and the other methods are single points. This kind of calculation narrowly missed its check against measurements. r²SCAN gave 9 of 13 bindings within a factor of 1.5 (median error 18%), while H in Al, N in Fe, O in Ta and Ag in Al were 36 to 70% too weak. Differences between like cases had 13 of 16 signs right, but a median error of 53%, where 50% was allowed. That covers only the hosts Al, Fe, Ni, Cu, Ag, Ta and W."], "members": [{"member": "1/2⟨111⟩ edge dislocation", "note": "Its record lists doubts.", "RPBE": 0.79, "r²SCAN": 0.59}, {"member": "1/2⟨111⟩ screw dislocation", "note": "Its record lists doubts.", "RPBE": 0.27, "r²SCAN": 0.15}], "agreement": {"margin": 0.03, "r²SCAN against RPBE": {"on_each_member's_sign": {"agree": 2, "disagree": 0}, "on_each_pair's_order": {"agree": 1, "disagree": 0}, "mean_difference": -0.16, "mean_absolute_difference_as_percent_of_the_mean_size": 30.2, "mean_absolute_difference_in_changes_between_members_as_percent_of_their_mean_size": 15.4}}}]}